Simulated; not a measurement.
{"formula": "FeUO4", "space_group": "Pca2_1", "property": "refractive index and optical absorption", "method": {"name": "r²SCAN+U by independent particles, moved to HSE06's gap, without excitons, local fields, phonons or spin–orbit coupling", "program": "dft", "known_error": "We have no test on magnets, and in our tests on 54 other crystals with direct gaps over 1.2 eV, it missed the refractive index measured below the gap by 3% on average."}, "notes": ["The onsets share the error of HSE06's gap. In our tests on 44 magnetic insulators of 3d metals, HSE06 missed the measured gap, mostly an edge of absorption, by 0.7 eV on average, and was usually too wide.", "The remaining notes are on the crystal's structure and ground state.", "A real form can lie above another if it is made at high pressure or temperature. DFT can also misrank two forms, as r²SCAN puts rutile above anatase, and hcp Co above bcc.", "In our tests on oxides, the gap in r²SCAN with a U missed measured ones by 0.5 eV on average, and was about as often too wide as too narrow.", "With spin–orbit coupling a gap in r²SCAN+U is usually too narrow, so it needn't be nearer the real one than the gap without.", "r²SCAN+U can choose the wrong magnetic order, or give one to a crystal that really has none.", "With a U, an order of the d orbitals can distort a crystal far more than it really does."], "caution": "Some of these results are doubtful; see the notes after them.", "structure": {"cell": {"a": 11.923, "b": 4.888, "c": 5.258}, "sites": [["Fe", "4a", 0.1922, 0.2486, 0], ["U", "4a", 0.0759, 0.75, 0.4927], ["O", "4a", 0.0509, 0.4681, 0.8379], ["O", "4a", 0.0578, 0.0291, 0.1477], ["O", "4a", 0.1843, 0.9921, 0.6598], ["O", "4a", 0.1902, 0.4926, 0.3416]], "relaxed_in": "r²SCAN+U (U = 2.5 eV on Fe and 1 eV on uranium)", "starting_structure": "a measured one from the Crystallography Open Database"}, "values": {"refractive_index_at_long_wavelengths": 2.42, "electronic_permittivity": 5.86, "refractive_index_at_589_nm": 2.5, "refractive_index_at_589_nm_by_polarisation": {"along a": 2.61, "along b": 2.51, "along c": 2.4}, "birefringence_at_long_wavelengths": 0.244, "birefringence_at_589_nm": 0.211, "abbe_number": null, "onset_of_direct_absorption_at_1_per_μm_eV": 1.57, "onset_above_band_gap_eV": 0.03, "onset_of_direct_absorption_at_10_per_μm_eV": 2.74, "direct_absorption_at_589_nm_per_μm": 6.4, "efficiency_of_an_ideal_solar_cell_0.5_μm_thick_by_direct_absorption_percent": 29.6}, "ground_state": {"method": "r²SCAN+U", "program": "dft", "energy_above_hull_meV_per_atom": 114, "magnetic_order": "antiferromagnetic"}, "notes_on_the_results": {"notes": ["Every transition is moved up by 0.69 eV, which makes the least direct gap 1.54 eV, as in HSE06. That is also its band gap.", "The transition across r²SCAN+U's least direct gap is forbidden or nearly so: its Kane energy 2|p|²/m is under 0.01 eV. No transition at that point up to 3.0 eV higher has a mean Kane energy of 1 eV.", "The polarisations' onsets lie close together: their spread, from where one reaches 1 per μm to where all do, is 0.05 eV.", "Up to 9 eV, the mean ε₂, smoothed, has peaks of 1.5 at 2.0 eV, 3.1 at 3.0 eV, 4.5 at 4.8 eV and 4.4 at 7.8 eV.", "Light of 589 nm lies above the direct gap, so the index there is the real part of a complex one, which we haven't tested and which can change fast with the wavelength. The mean index doesn't rise from 656 nm to 486, where it is 2.73 and 2.56, so it has no Abbe number.", "Sunlight (AM1.5G) offers 27.6 mA/cm² above the band gap of 1.54 eV, of which a film 500 nm thick on a mirror, with no reflection at its front, absorbs 25.9. With only the radiative loss of a perfect absorber with that gap, a film's efficiency would be 29.6%.", "In a magnet one shift for all transitions is crude, and those within an ion's own shell, which colour many such crystals, are missing. If p, d or f levels of uranium form a band edge, spin–orbit coupling mixes them, which can brighten a weak or forbidden transition, though not one that parity forbids. r²SCAN+U misplaces the f levels of uranium, so the transitions from or to them are unreliable.", "Spin–orbit coupling, which is left out, narrows the band gap by an estimated 0.22 eV, and may move the onsets by as much. The absorption at 589 nm could then be much stronger.", "The remaining notes are on the crystal's structure and ground state.", "The crystal's relaxation began in space group Pbcn with 24 atoms in the primitive cell, and didn't keep that symmetry.", "Another structure of this formula, a measured one (COD 1008066) in space group Pbcn, lies 111 meV per atom below the crystal.", "The ground state's band edges weren't searched for again with spin–orbit coupling, so its gap with that may be too wide."]}, "run_times": {"this_property": ["HSE06 single point with band energies (48 atoms, 16 k-points, bands at 5 k-points, spin-polarised): 22 min on 32 vCPUs (AMD EPYC).", "r²SCAN+U single point with independent-particle optics, 2 runs (48 atoms, 72 k-points, spin-polarised): 4.5 min (1 k-point for the optics, 196 empty bands) and 94 min (271 empty bands) on 16 vCPUs (AMD EPYC).", "Together these used 38 vCPU-hours."]}}